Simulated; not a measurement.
{"formula": "WPt2Ge3", "space_group": "Pmc2_1", "property": "orbital make-up of the electronic states", "method": {"name": "r²SCAN, with Löwdin's projections of the states", "program": "our DFT code", "known_error": "In our tests on 61 crystals, our DFT code and VASP agreed within 0.05 eV on a centre and 1 point on a share nine times in ten, but another choice of orbitals often changes a share by 10 to 60% of itself, and typically moves a centre by 0.1 eV, or by 0.3 for an early metal's d and 0.7 for a metal's p."}, "notes": ["Our DFT code projects the states on free atoms' orbitals, made orthogonal by Löwdin's method, and our own script averages over energy, so counts and shares are approximate.", "A shell's centre is the mean energy of the middle 80% of its filled states, over all its element's atoms, and its marks are the means around their 10% and 90% points. Its count includes its share of the bonds, so a formally empty shell has one too.", "Energies are from the Fermi level, and states are counted down to −12 eV, or −17 for W 5d, Ge 4s and Ge 4p. A shell may have gaps between its marks, so its centre is a mean and needn't be a level. Weight in a distant band can pull a mark far out, and the centre too.", "Densities of states are of both spins, and are converged to about 5%, except beside narrow peaks and in dips. Those at the Fermi level are averaged over about 0.1 eV, so beside a steep edge they take in its tail.", "The rest of the states lies in shells that aren't named, such as most elements' outer s, or in no orbital, as between the atoms. Most metals' empty p shells aren't projected on, so their neighbours' counts and shares take in part of that weight.", "These states are calculated without spin–orbit coupling, which would split Pt 5d and W 5d."], "structure": {"cell": {"a": 3.626, "b": 9.376, "c": 5.628}, "sites": [["W", "2a", 0, 0.1046, 0], ["Pt", "2a", 0, 0.2095, 0.4939], ["Pt", "2b", 0.5, 0.4646, 0.4989], ["Ge", "2a", 0, 0.3789, 0.8298], ["Ge", "2b", 0.5, 0.0637, 0.6772], ["Ge", "2b", 0.5, 0.2768, 0.1841]], "relaxed_in": "r²SCAN", "starting_structure": "a calculated one from the Alexandria database"}, "values": {"filled_shells": {"W 5d": {"electrons_per_atom": 5.2, "centre_eV": -3.04, "lower_mark_eV": -7.2, "upper_mark_eV": -0.9}, "Pt 5d": {"electrons_per_atom": 8.9, "centre_eV": -4.29, "lower_mark_eV": -6.6, "upper_mark_eV": -2.1}, "Ge 4s": {"electrons_per_atom": 1.4, "centre_eV": -9.65, "lower_mark_eV": -12.0, "upper_mark_eV": -3.8}, "Ge 4p": {"electrons_per_atom": 2.7, "centre_eV": -4.54, "lower_mark_eV": -8.5, "upper_mark_eV": -1.4}}, "states_at_the_fermi_level_per_eV_per_atom": 0.2, "mean_states_per_eV_per_atom_in_ranges_from_the_fermi_level": {"−1.5 to 0 eV": 0.34, "−0.3 to 0 eV": 0.19, "0 to 0.3 eV": 0.24, "0 to 1.5 eV": 0.38}, "shares_at_the_fermi_level_percent": {"W 5d": 36, "Ge 4p": 28, "Pt 5d": 23, "Ge 4s": 8, "the rest": 5}, "states_at_the_fermi_level_per_eV_per_atom_of_its_element": {"W 5d": 0.42, "Pt 5d": 0.14, "Ge 4s": 0.03, "Ge 4p": 0.11}}, "ground_state": {"method": "r²SCAN", "program": "our DFT code", "energy_above_hull_meV_per_atom": 77, "magnetic_order": "none"}, "notes_on_the_results": {"notes": ["Within 1.5 eV of the Fermi level the density of states, per eV and atom and averaged over about 0.1 eV, is highest (0.64) at the lower end of that range. Within 1.5 eV of the Fermi level it is lowest (0.19) at −0.20 eV."]}, "run_times": {"this_property": ["Our DFT code, r²SCAN single point with density of states (12 atoms, 280 k-points, 1,512-point k-mesh for the density of states): 47 s on 16 vCPUs (AMD EPYC)."]}}